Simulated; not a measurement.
{"formula": "BaPdO2", "space_group": "P4/mmm", "property": "relaxed structure and formation energy", "method": {"name": "r²SCAN", "program": "dft", "known_error": "On oxides and halides in our tests, it missed measured formation enthalpies by 0.07 eV per atom and volumes by 1% on average. Its competing phases and elements may have used any of our builds. Put on one zero, their energies agreed within 0.13 meV per atom in nine of ten, but about one magnetic run in fifty ended in another state."}, "notes": ["A learned potential took the relaxation's first steps, and DFT finished it. No distortion of lower symmetry was looked for, except any that an order of spins or orbitals brings, so the crystal may be unstable against one.", "The hull is built from a list of measured and predicted phases of these elements, in the same method. Most of those were relaxed by a learned potential and then loosely by DFT, which in a few left the potential's cell as it was.", "In our tests the cohesive energies of 22 transition metals missed by 0.4 eV per atom on average, and a compound carries its elements' errors in proportion.", "The states at the Fermi level are averaged over about 0.1 eV.", "The formation energy is relative to bcc Ba, fcc Pd (ferromagnetic in r²SCAN, unlike the real metal; the moments lower that metal by about 10 meV per Pd atom) and O₂ molecules."], "structure": {"cell": {"a": 4.103, "c": 3.776}, "sites": [["Ba", "1a", 0, 0, 0], ["Pd", "1d", 0.5, 0.5, 0.5], ["O", "2e", 0, 0.5, 0.5]], "relaxed_in": "r²SCAN", "before_relaxation": {"source": "a calculated one from the Alexandria database", "space_group": "Cmme", "cell": {"a": 8.308, "b": 8.36, "c": 3.836}, "sites": [["Ba", "4c", 0, 0, 0], ["Pd", "4f", 0.25, 0.25, 0.5], ["O", "4b", 0.25, 0, 0.5], ["O", "4g", 0, 0.25, 0.466]]}}, "values": {"formation_energy_eV_per_atom": -1.759, "energy_above_hull_meV_per_atom": 66, "cohesive_energy_eV_per_atom": 4.71, "band_gap_eV": 0.0, "states_at_fermi_level_per_eV_per_atom": 0.38, "unenhanced_sommerfeld_coefficient_mJ_per_K2_per_mol_of_atoms": 0.9, "density_g_per_cm3": 7.2, "volume_Å3_per_atom": 15.89, "magnetic_order": "none", "dimensions_of_bonding": 3, "is_polar": false, "nearest_neighbours_Å": {"Pd–O": 2.05, "Ba–O": 2.79}, "neighbours": {"Ba": "8 O at 2.79 Å [distorted BaO₈ cube]", "Pd": "4 O at 2.05 Å [PdO₄ square]", "O": "2 Pd at 2.05 Å (180° apart) and 4 Ba at 2.79 Å"}, "shortest_distances_of_other_pairs_Å": {"Ba–Pd": 3.46, "Ba–Ba": 3.78, "Pd–Pd": 3.78}, "lowest_mixture_of_other_formulas": [{"formula": "Ba4Pd3O9", "space_group": "P1", "share_of_atoms": 0.667, "formation_energy_eV_per_atom": -1.891, "structure_is_by_analogy": true}, {"formula": "Ba2PdO3", "space_group": "Immm", "share_of_atoms": 0.25, "formation_energy_eV_per_atom": -2.196, "structure_is_from": "the Materials Project"}, {"formula": "Pd", "share_of_atoms": 0.083}], "energy_above_that_mixture_meV_per_atom": 51}, "notes_on_the_results": {"notes": ["The crystal's relaxation began in space group Cmme with 8 atoms in the primitive cell, and ended within 0.03 Å of the higher symmetry of space group P4/mmm.", "Through its 8 O, Ba shares faces with 2 Ba, edges with 4 Ba and 8 Pd, and corners with 8 Ba. Through its 4 O, Pd shares edges with 8 Ba, and corners with 4 Pd (Pd–O–Pd 180°).", "The crystal lies 66 meV per atom above another structure of this formula, one from our own calculations in space group Pnma. That structure has a formation energy of −1.825 eV per atom and 18.8 Å³ per atom, and is listed with 16 atoms in its primitive cell. On its own mesh of k-points, that structure's gap is 1.9 eV in r²SCAN.", "No lower state came from starting with parallel or opposed spins."]}, "run_times": {"relaxation_and_ground_state": ["The learned potential PET-MAD, first guess at the structure, which DFT may not use (8 atoms): 11 s on 4 vCPUs (AMD EPYC).", "r²SCAN single point, 18 runs: from 5 s (4 atoms, 288 k-points, light settings) to 24 s (16 atoms, 72 k-points, spin-polarised, light settings) on 4 vCPUs (Intel Xeon), summing to 4.0 min.", "r²SCAN relaxation, 3 runs: from 5 s (8 atoms, 300 k-points, 6 steps) to 15 s (4 atoms, 3,072 k-points, 4 steps) on 16 vCPUs, summing to 26 s.", "r²SCAN relaxation (4 atoms, 588 k-points, 3 steps): 11 s on 4 vCPUs (Intel Xeon).", "r²SCAN single point with band energies (4 atoms, 686 k-points, bands at 307 k-points): 14 s on 4 vCPUs (Intel Xeon).", "Together these used 25 vCPU-minutes."]}}